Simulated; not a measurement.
{"series": "desorption of a radical, as the crystal changes (reaction: CH₃* → CH₃(g); face: (001)-2×1; cover of the other sites: H; other atom's group: H)", "what_changes": "the crystal", "about": "These values are gathered from the members' own records, and the series may have further members that aren't given here. A pair of members is compared in the methods that have both. The methods disagree on it if two put it in opposite orders, each by more than any stated margin, and it's otherwise too close to tell if one is within that margin. Signs are counted likewise. A percentage is null where the mean size is within the margin. Agreement between methods doesn't show that they're right.", "quantities": [{"quantity": "the desorption energy, in eV", "methods_and_checks": ["Plane-wave PAW DFT on slabs in the DFT code, with no zero-point terms. A learned potential proposed the structures, r²SCAN+rVV10 converged them, and any other method is a single point on those. Too few measurements were found to check this sort of step. Against the measured barrier to methyl's desorption from GaAs(001), whose face and coverage needn't be ours, r²SCAN+rVV10 was 0.37 eV too low (19% of its size). On the same structures the error was 0.26 eV (13%) in HSE06-D3(BJ), 0.36 eV (18%) in rev-vdW-DF2, 0.74 eV (38%) in RPBE. RPBE has no dispersion term, so can put a state that dispersion binds, as it does a large adsorbed molecule, far too high. The methods' agreement is therefore also counted without it."], "members": [{"member": "3C-SiC, at a surface Si atom", "r²SCAN+rVV10": 3.41, "HSE06-D3(BJ)": 3.68, "rev-vdW-DF2": 3.52, "RPBE": 3.0, "ωB97M-V": 3.83}, {"member": "diamond, at a surface C atom", "r²SCAN+rVV10": 3.77, "HSE06-D3(BJ)": 4.02, "rev-vdW-DF2": 4.03, "RPBE": 3.31, "ωB97M-V": 4.24}], "agreement": {"margin": 0.03, "all methods but RPBE": {"on_each_member's_sign": {"agree": 2, "disagree": 0}, "on_each_pair's_order": {"agree": 1, "disagree": 0}}, "all methods": {"on_each_member's_sign": {"agree": 2, "disagree": 0}, "on_each_pair's_order": {"agree": 1, "disagree": 0}}, "HSE06-D3(BJ) against r²SCAN+rVV10": {"on_each_member's_sign": {"agree": 2, "disagree": 0}, "on_each_pair's_order": {"agree": 1, "disagree": 0}, "mean_difference": 0.26, "mean_absolute_difference_as_percent_of_the_mean_size": 7.2, "mean_absolute_difference_in_changes_between_members_as_percent_of_their_mean_size": 5.6}, "rev-vdW-DF2 against r²SCAN+rVV10": {"on_each_member's_sign": {"agree": 2, "disagree": 0}, "on_each_pair's_order": {"agree": 1, "disagree": 0}, "mean_difference": 0.185, "mean_absolute_difference_as_percent_of_the_mean_size": 5.2, "mean_absolute_difference_in_changes_between_members_as_percent_of_their_mean_size": 41.7}, "ωB97M-V against r²SCAN+rVV10": {"on_each_member's_sign": {"agree": 2, "disagree": 0}, "on_each_pair's_order": {"agree": 1, "disagree": 0}, "mean_difference": 0.445, "mean_absolute_difference_as_percent_of_the_mean_size": 12.4, "mean_absolute_difference_in_changes_between_members_as_percent_of_their_mean_size": 13.9}, "RPBE against r²SCAN+rVV10": {"on_each_member's_sign": {"agree": 2, "disagree": 0}, "on_each_pair's_order": {"agree": 1, "disagree": 0}, "mean_difference": -0.435, "mean_absolute_difference_as_percent_of_the_mean_size": 12.1, "mean_absolute_difference_in_changes_between_members_as_percent_of_their_mean_size": 13.9}}}]}